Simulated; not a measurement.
{"formula": "EuCdGeSe4", "space_group": "Ama2", "property": "the band gap in LAK, TASK, mTASK or HLE17, semilocal stand-ins for a hybrid", "method": {"name": "a meta-GGA made for gaps, starting from the crystal as relaxed in r²SCAN+rVV10", "program": "VASP 6.6.1", "settings": {"functional": "mTASK"}, "in_general": "Each meta-GGA is self-consistent on the ground state's structure and magnetic order, without spin–orbit coupling. In our tests against measured gaps, mean errors for s–p semiconductors and wide-gap insulators were: TASK +0.1 and −0.5 eV, mTASK +0.4 and +0.5, LAK −0.2 and −2.4, HLE17 −0.3 and −1.7, and r²SCAN −0.6 and −2.5. All were low for oxides with empty d shells, and TASK averaged −0.7 in oxides and fluorides. VASP gives the levels, and our own scripts find the band edges. Any check in GPAW calls Libxc through a wrapper of our own for LAK and HLE17, and makes some of its PAW files afresh."}, "structure": {"cell": {"a": 10.652, "b": 10.514, "c": 6.694}, "sites": [["Eu", "4a", 0, 0, 0], ["Cd", "4b", 0.25, 0.1705, 0.4407], ["Ge", "4b", 0.25, 0.282, 0.9879], ["Se", "4b", 0.25, 0.0869, 0.8042], ["Se", "4b", 0.25, 0.4388, 0.74], ["Se", "8c", 0.0714, 0.2711, 0.2011]], "relaxed_in": "r²SCAN+rVV10", "starting_structure": "a measured one from the Crystallography Open Database"}, "values": {"band_gap_in_mTASK_in_eV": null, "excess_of_the_least_direct_gap_over_the_band_gap_in_mTASK_in_eV": null}, "notes_on_the_results": {"notes": ["Band gap in mTASK, by VASP, on the structure and in the magnetic order that r²SCAN+rVV10 gave: not settled, since the electrons did not reach self-consistency."]}, "run_times": {"this_calculation": ["VASP, mTASK ground state and band-edge search, including its r²SCAN start, with its SCF unconverged (28 atoms, 24 k-points, spin-polarised): 1.9 h on 60 vCPUs (AMD EPYC)."]}}